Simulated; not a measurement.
{"formula": "Y10NiSi5", "space_group": "Fmm2", "property": "relaxed structure and formation energy", "method": {"name": "r²SCAN", "program": "dft", "known_error": "On alloys and other crystals with few anions or none in our tests, it missed measured formation enthalpies by 0.05 eV per atom and volumes by 1.5% on average. Its competing phases and elements may have used any of our builds. Put on one zero, their energies agreed within 0.13 meV per atom in nine of ten, but about one magnetic run in fifty ended in another state."}, "notes": ["A learned potential took the relaxation's first steps, and DFT finished it. No distortion of lower symmetry was looked for, except any that an order of spins or orbitals brings, so the crystal may be unstable against one.", "The hull is built from a list of measured and predicted phases of these elements, in the same method. Most of those were relaxed by a learned potential and then loosely by DFT, which in a few left the potential's cell as it was.", "In our tests the cohesive energies of 22 transition metals missed by 0.4 eV per atom on average, and a compound carries its elements' errors in proportion.", "The states at the Fermi level are averaged over about 0.1 eV.", "A label such as Y1 counts that element's sites, in the structure's order.", "The formation energy is relative to hcp Y (ferromagnetic in r²SCAN, unlike the real metal; the moments lower that metal by about 40 meV per Y atom), ferromagnetic fcc Ni and diamond Si.", "Our list of phases has no other structure of this formula, so none was compared."], "caution": "Some of these results are doubtful; see the notes after them.", "structure": {"cell": {"a": 10.375, "b": 13.903, "c": 10.689}, "sites": [["Y", "8c", 0, 0.1489, 0], ["Y", "8c", 0, 0.1445, 0.3392], ["Y", "8d", 0.2317, 0, 0.9079], ["Y", "16e", 0.1685, 0.1454, 0.6625], ["Ni", "4a", 0, 0, 0.7726], ["Si", "4a", 0, 0, 0.5423], ["Si", "8b", 0.25, 0.25, 0.4153], ["Si", "8d", 0.1208, 0, 0.1675]], "relaxed_in": "r²SCAN", "before_relaxation": {"source": "a guess, made by putting other elements into another crystal's structure, and relaxing or resizing it with learned potentials", "space_group": "Fmm2", "cell": {"a": 10.544, "b": 13.729, "c": 10.61}, "sites": [["Y", "8c", 0, 0.1446, 0], ["Y", "8c", 0, 0.1462, 0.344], ["Y", "8d", 0.2419, 0, 0.9193], ["Y", "16e", 0.1652, 0.1456, 0.6738], ["Ni", "4a", 0, 0, 0.7841], ["Si", "4a", 0, 0, 0.5499], ["Si", "8b", 0.25, 0.25, 0.4262], ["Si", "8d", 0.1201, 0, 0.1742]]}}, "values": {"formation_energy_eV_per_atom": -0.657, "energy_above_hull_meV_per_atom": 45, "cohesive_energy_eV_per_atom": 4.98, "band_gap_eV": 0.0, "states_at_fermi_level_per_eV_per_atom": 0.65, "unenhanced_sommerfeld_coefficient_mJ_per_K2_per_mol_of_atoms": 1.54, "density_g_per_cm3": 4.69, "volume_Å3_per_atom": 24.09, "magnetic_order": "ferromagnetic", "kind_of_order_is_decided_in_this_method": false, "net_moment_μB_per_formula_unit": 2.01, "dimensions_of_bonding": 3, "is_polar": true, "nearest_neighbours_Å": {"Ni–Si": 2.46, "Si–Si": 2.51, "Y–Ni": 2.8, "Y–Si": 2.96}, "neighbours": {"Y1": "4 Si (2 at 3.01 and 2 at 3.09 Å), 1 Ni at 3.19 Å and 8 Y at 3.32 to 3.85 Å", "Y2": "5 Si (1 at 2.96, 2 at 3.00 and 2 at 3.09 Å) and 4 Y (1 at 3.35, 2 at 3.51 and 1 at 3.63 Å)", "Y3": "1 Ni at 2.80 Å, 5 Si at 2.99 to 3.48 Å and 8 Y at 3.32 to 3.54 Å", "Y4": "1 Ni at 2.92 Å, 4 Si at 2.96 to 3.18 Å and 10 Y at 3.37 to 4.01 Å", "Ni": "1 Si at 2.46 Å and 8 Y (2 at 2.80, 4 at 2.92 and 2 at 3.19 Å)", "Si1": "1 Ni at 2.46 Å and 8 Y (6 at 2.96 and 2 at 3.13 Å)", "Si2": "10 Y at 3.09 to 3.48 Å", "Si3": "1 Si at 2.51 Å and 8 Y at 2.98 to 3.01 Å"}, "lowest_mixture_of_other_formulas": [{"formula": "Y5Si3", "space_group": "P6_3/mcm", "share_of_atoms": 0.833, "formation_energy_eV_per_atom": -0.784, "structure_is_from": "the Materials Project"}, {"formula": "Y3Ni", "space_group": "Pnma", "share_of_atoms": 0.083, "formation_energy_eV_per_atom": -0.206, "structure_is_from": "the Materials Project"}, {"formula": "YNi", "space_group": "Pnma", "share_of_atoms": 0.083, "formation_energy_eV_per_atom": -0.374, "structure_is_from": "the Materials Project"}], "energy_above_that_mixture_meV_per_atom": 45}, "notes_on_the_results": {"notes": ["The magnetic order is undecided, since the lowest states are too close to rank with confidence. DFT often gives a metal weak moments that the real one lacks, so this one's may not be real."]}, "run_times": {"relaxation_and_ground_state": ["The learned potential PET-OMat, first guess at the structure, which DFT may not use (16 atoms): 10 s on 4 vCPUs (AMD EPYC).", "r²SCAN single point, 2 runs (16 atoms): 25 s (96 k-points, light settings) and 49 s (3×3×3 k-mesh, spin-polarised) on 4 vCPUs (AMD EPYC).", "r²SCAN single point, 10 runs: from 15 s (16 atoms, 245 k-points) to 3.2 min (16 atoms, 245 k-points, spin-polarised) on 16 vCPUs, summing to 9.2 min.", "r²SCAN relaxation, 2 runs (16 atoms, 5×5×5 k-mesh, 5 steps): 36 s and 73 s (spin-polarised) on 16 vCPUs (AMD EPYC).", "r²SCAN single point with band energies (16 atoms, 245 k-points, bands at 115 k-points, spin-polarised): 94 s on 16 vCPUs (AMD EPYC).", "Together these used 3.4 vCPU-hours."]}}